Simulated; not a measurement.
{"formula": "CsRbHfCl6", "space_group": "P-31c", "property": "electric field gradients and quadrupole couplings", "method": {"name": "r²SCAN+rVV10", "program": "dft", "known_error": "In our tests on 74 crystals, 83 quadrupole couplings of various elements lay typically 10% from the measured ones, and within 25% four times in five, though small ones can be far off."}, "notes": ["The gradients are for atoms at rest. Vzz is the tensor's principal value of largest size. A coupling is the size of eQVzz/h, for the isotope's tabulated quadrupole moment Q (Stone, IAEA, INDC(NDS)-0833, 2021).", "Spin–orbit coupling is left out, which can move the gradients at and beside Hf. In our tests it moved some heavy elements' by next to nothing, and Bi's in Bi₂Se₃ by over half.", "The remaining notes are on the crystal's structure and ground state.", "The gap of a halide in r²SCAN+rVV10 is typically 25 to 35% too narrow, by our tests."], "structure": {"cell": {"a": 7.945, "c": 11.62}, "sites": [["Cs", "2b", 0, 0, 0], ["Rb", "2c", "1/3", "2/3", 0.25], ["Hf", "2d", "2/3", "1/3", 0.25], ["Cl", "12i", 0.077, 0.4174, 0.6285]], "relaxed_in": "r²SCAN+rVV10", "starting_structure": "a calculated one from the Alexandria database"}, "values": {"sites": {"Cs": {"Vzz_1e21_V_per_m2": 6.09, "asymmetry": 0.0, "isotope": "133Cs", "quadrupole_coupling_size_MHz": 0.505, "highest_NQR_line_MHz": 0.108}, "Rb": {"Vzz_1e21_V_per_m2": 2.53, "asymmetry": 0.0, "isotope": "87Rb", "quadrupole_coupling_size_MHz": 8.18, "highest_NQR_line_MHz": 4.09}, "Hf": {"Vzz_1e21_V_per_m2": 1.03, "asymmetry": 0.0, "isotope": "177Hf", "quadrupole_coupling_size_MHz": 83.7, "highest_NQR_line_MHz": 17.9}, "Cl": {"Vzz_1e21_V_per_m2": 6.53, "asymmetry": 0.11, "Vzz_axis": "towards a neighbouring Hf", "isotope": "35Cl", "quadrupole_coupling_size_MHz": 12.9, "highest_NQR_line_MHz": 6.46}}}, "ground_state": {"method": "r²SCAN+rVV10", "program": "dft", "energy_above_hull_meV_per_atom": 93, "magnetic_order": "none"}, "notes_on_the_results": {"notes": ["Among the atoms of Cl, Vzz lies along 6 different directions.", "By Löwdin's projections, Cl's p orbital along the axis of Vzz holds 1.74 electrons, and the two across it 1.87 each on average. These counts move charge from anions to cations, so they compare only between sites with like neighbours, and to about 0.03 electron. In our tests an imbalance of under 0.2 electron followed the gradient poorly."]}, "run_times": {"this_property": ["r²SCAN+rVV10 single point with electric field gradients (18 atoms, 81 k-points): 7 s on 16 vCPUs (AMD EPYC).", "r²SCAN+rVV10 single point (18 atoms, 81 k-points): 23 s on 16 vCPUs (Intel Xeon).", "Together these used 8.0 vCPU-minutes."]}}